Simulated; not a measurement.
{"film": "amorphous SiBCN with 8% H", "gas": "O₂", "method": "Plane-wave PAW DFT in VASP 6.6.1, at Γ, in fixed periodic cells with one neutral molecule or atom of the gas. The learned potential PET-MAD-S 1.6, with D3, proposed the sites and paths, and chose the optimiser's steps. It knows no spin, so it was shown N₂ in place of O₂. The search can therefore miss places where O₂ takes an electron from the film or reacts with it. Any structure here was then relaxed on r²SCAN+rVV10's own forces, with a cutoff of 400 eV and VASP's standard PAW datasets for most non-metals. Those settings also gave the vibrations, and leave multiple bonds such as N₂'s about 1% too long. Energies are single points at those structures, with more accurate datasets and a cutoff of 600 eV, in r²SCAN+rVV10, rev-vdW-DF2, PBE0-D3(BJ) and r²SCAN. The last lacks long-range dispersion, and any of them may prefer another site or path than the first's. O₂ is held in its triplet. Energies have no zero-point or thermal term, unless they say so.", "cells": "The film is modelled by 5 periodic cells, with no surface, which were chosen from 12 for a low energy and a wide gap. Each was built from chosen groups, with no dangling bond, by Wooten, Winer and Weaire's bond switching on our own rough springs, at a chosen 2.3 g/cm³, so its chemistry is assumed, and a deposited film has more defects. The learned potential PET-MAD-S 1.6 then relaxed each, with or without a brief anneal, and kept whichever of 20 or more local disturbances lowered it, and r²SCAN+rVV10 relaxed it to zero stress. Relaxing them broke a few bonds in four of the five, so their gaps may be those of defects. This case tried 5 of them, with their atoms relaxed again in VASP.", "check_against_measurements": "This case has no verdict of its own. r²SCAN+rVV10's medians, with zero-point energy, were compared with measurements by marks that were set beforehand. For He, Ne, H₂, O₂, Ar and N₂ in plain, melt-quenched amorphous SiO₂ they're 0.07 eV from silica glass's heats of solution on average, and five bind too strongly. That passes the mark of 0.1 eV, but is 64% of their mean size, so it shows little more than that they're small. SiO₂ of ordinary density that was built by bond switching does the same.", "known_errors": "These are in r²SCAN+rVV10, with percentages of the values' mean size. A case's cells scatter by 0.12 eV (33%) on average, as a standard deviation, so a median of five is itself rough. In cells of 22 films, nearly all of light elements, eight k-points, relaxing at the final settings, or single points in a second code (our DFT code) each moved the value by at most 0.006 eV (under 2%) on average, as did eight copies of the cell with one molecule, in the learned potential. A harder search from another seed found a site more than 0.05 eV lower in 1 of 30 cells, by 0.38 eV (57% of that one).", "film_alone": {"atoms_in_a_cell": {"Si": 28, "B": 24, "N": 54, "C": 8, "H": 10}, "density_g_per_cm3": 2.39, "median_gap_at_Γ_eV": {"r²SCAN+rVV10": 2.67, "rev-vdW-DF2": 2.27, "PBE0-D3(BJ)": 4.09, "r²SCAN": 2.69}}, "definitions": "A cell's energy of solution is that of moving one molecule or atom from the vacuum to the lowest site found in that cell, and is negative where it binds. The gas has to stay whole, with no new covalent bond, though it may bind to a metal's ion, and H₂O, NH₃, HF and H₂ to any cation. The potential relaxed it from dozens of starts in each cell, and r²SCAN+rVV10 from the lowest few of those. A real film also has rare sites that cells so small lack, which could hold the first of a gas more tightly. The gas's vibrations are harmonic, with the film held. One whose force constant is negative or under 0.05 eV/Å² is listed as soft, and is raised to that wherever it's used. The film's strain energy is that of its atoms as they stand, with the gas taken away, minus the relaxed film's. Two of the film's atoms count as bonded up to 0.33 Å beyond their covalent radii's sum, but not a metal to a metal, Si or Ge, nor two cations that only share an edge. A bond is listed as broken or made only if their distance also changes by more than 0.5 Å.", "cells_with_a_value": 5, "doubts": ["Some of these results are doubtful; see the notes after them."], "free_gas_in_r²SCAN+rVV10": {"bonds_Å": [1.224], "wavenumbers_per_cm": [1640]}, "median_energy_of_solution_eV": {"r²SCAN+rVV10": -0.36, "rev-vdW-DF2": -0.34, "PBE0-D3(BJ)": -0.24, "r²SCAN": -0.12}, "methods_with_dispersion_agree": {"on_the_sign": true, "spread_eV": 0.12, "as_a_percent_of_r²SCAN+rVV10's": 33}, "r²SCAN+rVV10's_median_with_the_gas's_zero-point_energy_eV": -0.34, "by_cell": {"cell 1": {"energy_above_the_free_gas_eV": {"r²SCAN+rVV10": -0.37, "rev-vdW-DF2": -0.32, "PBE0-D3(BJ)": -0.24, "r²SCAN": -0.09}, "r²SCAN+rVV10": {"zero-point_energy_above_the_free_gas's_eV": 0.02, "gas's_wavenumbers_per_cm": [50, 60, 70, 90, 110, 1600], "gas's_bonds_Å": [1.228], "nearest_contacts_Å": "O···H 2.94, O···B 3.04, O···N 3.07, O···N 3.14, O···N 3.15, O···N 3.15", "gas's_Bader_charge": -0.06, "gas's_share_of_its_free_spin": 0.99, "from_its_centre_to_the_untouched_film's_nearest_atom_Å": 3.0, "film's_largest_move_Å": "B 0.76", "film's_strain_energy_eV": 0.0, "film's_bonds_changed": {"made": {"B–N": 1}}, "gas's_atoms_from_its_centre_Å": "O 0.31 -0.31 -0.43; O -0.31 0.31 0.43", "film's_atoms_within_4_Å_of_that_centre": "N 2.10 2.21 0.46; H 0.02 -1.58 2.66; N -2.34 -0.17 -2.23; N 0.98 -1.28 2.82; N -3.08 -1.52 0.04; B -1.71 -1.45 -2.61; B 2.06 0.78 -2.66; Si -3.37 -0.11 -0.91; N -3.28 1.33 0.11; Si -0.20 2.69 -2.42; B 2.01 -2.09 2.19; N 3.17 0.61 -1.76; H 0.48 -3.29 1.58; B 2.30 2.17 1.91; N -1.92 2.63 -1.79; N 1.48 2.13 -2.69; N 2.19 -2.39 -1.85; B -2.60 -2.76 -0.58; C 1.50 1.77 3.09; N 1.50 -3.28 1.43; N -2.04 -2.74 -1.90; Si 3.36 1.87 -0.68; Si 1.08 0.16 3.83; N 0.39 3.82 -1.07; N -0.72 -1.50 -3.63"}}, "cell 2": {"energy_above_the_free_gas_eV": {"r²SCAN+rVV10": -0.38, "rev-vdW-DF2": -0.34, "PBE0-D3(BJ)": -0.25, "r²SCAN": -0.12}, "r²SCAN+rVV10": {"zero-point_energy_above_the_free_gas's_eV": 0.02, "gas's_wavenumbers_per_cm": [40, 70, 80, 100, 110, 1600], "gas's_bonds_Å": [1.226], "nearest_contacts_Å": "O···H 2.60, O···Si 2.99, O···N 3.09, O···N 3.09, O···N 3.11, O···N 3.25", "gas's_Bader_charge": -0.05, "gas's_share_of_its_free_spin": 0.98, "from_its_centre_to_the_untouched_film's_nearest_atom_Å": 3.0, "film's_largest_move_Å": "H 0.02", "film's_strain_energy_eV": 0.0, "film's_bonds_changed": "none", "gas's_atoms_from_its_centre_Å": "O -0.38 0.48 0.00; O 0.38 -0.48 0.00", "film's_atoms_within_4_Å_of_that_centre": "H -0.13 -2.85 -0.95; N -0.53 0.05 -3.24; N 0.79 -0.26 3.22; Si 0.26 -3.09 1.46; N 2.19 0.30 -2.64; Si -0.78 -0.80 3.30; N -1.71 0.66 2.96; N -0.19 -3.52 -0.18; N 1.32 2.98 -1.38; N -1.00 -2.35 2.51; N 1.91 -2.40 1.92; N -1.86 2.99 -1.04; Si 2.26 -0.94 2.79; B -0.82 1.41 -3.38; H 3.58 0.11 1.13; Si 1.76 2.04 -2.76; N -3.17 -0.72 -2.08; N 3.28 0.34 2.08; N -1.21 3.29 1.75"}}, "cell 3": {"energy_above_the_free_gas_eV": {"r²SCAN+rVV10": -0.36, "rev-vdW-DF2": -0.34, "PBE0-D3(BJ)": -0.27, "r²SCAN": -0.12}, "r²SCAN+rVV10": {"zero-point_energy_above_the_free_gas's_eV": 0.01, "gas's_wavenumbers_per_cm": ["soft", "soft", 40, 50, 70, 1620], "gas's_bonds_Å": [1.226], "nearest_contacts_Å": "O···H 2.57, O···H 2.78, O···H 3.12, O···N 3.27, O···H 3.31, O···N 3.40", "gas's_Bader_charge": -0.03, "gas's_share_of_its_free_spin": 0.99, "from_its_centre_to_the_untouched_film's_nearest_atom_Å": 2.82, "film's_largest_move_Å": "N 0.02", "film's_strain_energy_eV": 0.0, "film's_bonds_changed": "none", "gas's_atoms_from_its_centre_Å": "O 0.28 0.43 0.34; O -0.28 -0.43 -0.34", "film's_atoms_within_4_Å_of_that_centre": "H -0.78 1.56 -2.22; H -0.65 2.81 0.15; H 0.10 0.24 3.45; N 2.20 1.12 -2.44; N 3.06 -0.47 1.81; N -1.42 2.35 -2.32; N -2.97 1.83 1.28; H -0.24 -0.80 -3.63; N -1.09 3.51 0.75; B 2.98 -2.38 -0.45; N 0.98 0.73 3.66; N 3.70 1.06 -0.45; B 3.41 0.63 -1.81; H -2.76 -2.80 0.29; N 0.86 3.39 -1.82; N 2.48 -2.97 0.79"}}, "cell 4": {"energy_above_the_free_gas_eV": {"r²SCAN+rVV10": -0.31, "rev-vdW-DF2": -0.25, "PBE0-D3(BJ)": -0.14, "r²SCAN": -0.01}, "r²SCAN+rVV10": {"zero-point_energy_above_the_free_gas's_eV": 0.02, "gas's_wavenumbers_per_cm": [50, 50, 110, 120, 140, 1570], "gas's_bonds_Å": [1.231], "nearest_contacts_Å": "O···H 2.30, O···H 2.73, O···H 2.86, O···B 2.88, O···H 2.94, O···N 2.97", "gas's_Bader_charge": -0.08, "gas's_share_of_its_free_spin": 0.97, "from_its_centre_to_the_untouched_film's_nearest_atom_Å": 2.52, "film's_largest_move_Å": "N 0.05", "film's_strain_energy_eV": 0.01, "film's_bonds_changed": "none", "gas's_atoms_from_its_centre_Å": "O -0.60 0.13 0.02; O 0.60 -0.13 -0.02", "film's_atoms_within_4_Å_of_that_centre": "H -1.65 -1.84 -0.52; H 0.92 1.70 1.98; N 0.69 0.71 -2.87; H 1.39 -0.01 2.72; N -0.12 2.69 -1.45; N -0.86 -1.91 2.34; B 0.83 2.06 -2.35; B -1.71 2.53 1.15; Si 0.83 -2.11 2.38; N -1.54 -2.86 -0.60; N 1.03 -3.02 0.98; N 1.96 -0.89 2.58; N 0.71 1.51 2.96; B -0.71 0.38 -3.30; N -1.94 0.93 -2.65; Si 0.12 -3.46 -0.42; N -2.14 1.69 2.19; H 3.37 -0.36 -1.00; H -0.84 -2.35 -2.53; N -0.53 3.38 1.27; B -1.91 -1.17 2.89; N -2.54 2.67 0.02; Si 0.42 3.70 -0.16; Si -0.96 1.38 3.33; N 1.30 -3.19 -1.72; Si -1.54 2.63 -2.43; N 2.11 3.33 -0.27; B 1.14 -2.38 -2.95"}}, "cell 5": {"energy_above_the_free_gas_eV": {"r²SCAN+rVV10": -0.33, "rev-vdW-DF2": -0.41, "PBE0-D3(BJ)": -0.1, "r²SCAN": -0.13}, "r²SCAN+rVV10": {"zero-point_energy_above_the_free_gas's_eV": 0.01, "gas's_wavenumbers_per_cm": [50, 50, 70, 80, 120, 1380], "gas's_bonds_Å": [1.25], "nearest_contacts_Å": "O···H 2.27, O···H 2.44, O···H 2.71, O···B 3.03, O···B 3.20, O···N 3.25", "gas's_Bader_charge": -0.23, "gas's_share_of_its_free_spin": 0.88, "from_its_centre_to_the_untouched_film's_nearest_atom_Å": 2.66, "film's_largest_move_Å": "H 0.10", "film's_strain_energy_eV": 0.05, "film's_bonds_changed": "none", "gas's_atoms_from_its_centre_Å": "O 0.39 0.47 0.13; O -0.39 -0.47 -0.13", "film's_atoms_within_4_Å_of_that_centre": "H 0.99 1.92 -1.51; H 0.30 2.73 1.05; H 2.83 0.36 1.30; N 0.42 0.30 -3.18; N 2.12 -1.73 -1.97; B -0.73 -0.59 -3.31; B -0.55 -3.49 0.17; N 0.53 -3.51 -0.82; N 1.26 2.61 -2.22; N 3.05 1.15 1.91; Si 0.80 -2.83 -2.38; Si 1.98 -0.53 -3.18; N -0.50 -2.05 -3.21; N 0.63 3.69 1.03"}}}, "notes_on_the_results": {"doubts": ["At cell 1's lowest site, the film has settled 0.04 eV below its first form, even with the gas taken out, so that energy counts from the settled film.", "At cell 5's lowest site, r²SCAN+rVV10's gap is only 0.02 eV, so another electronic state may be lower.", "In cell 5, 1 of r²SCAN+rVV10's relaxations to a site didn't converge, so a lower site may have been missed."]}, "run_times": ["r²SCAN+rVV10 relaxation and vibrations of the free gas, in VASP (2 atoms): 442 s on 16 vCPUs (AMD EPYC).", "single points in r²SCAN+rVV10, then rev-vdW-DF2, then r²SCAN, then PBE0-D3(BJ), in VASP, 17 runs (2 to 126 atoms): 340 to 10,265 s each on 16 vCPUs (AMD EPYC, Intel Xeon).", "r²SCAN+rVV10 relaxation of the film alone, in VASP, 8 runs (124 atoms): 172 to 657 s each on 16 vCPUs (AMD EPYC, Intel Xeon).", "the search for sites and paths with the learned potential PET-MAD-S 1.6, 5 runs (126 atoms): 3,537 to 4,330 s each on 16 vCPUs (AMD EPYC).", "r²SCAN+rVV10 relaxation of the gas at a site, in VASP, 14 runs (126 atoms): 576 to 17,971 s each on 16 vCPUs (AMD EPYC, Intel Xeon).", "r²SCAN+rVV10 search for the saddle at a top, in VASP, 11 runs (126 atoms): 808 to 14,699 s each on 16 vCPUs (AMD EPYC, Intel Xeon).", "r²SCAN+rVV10 relaxations from both sides of the highest top, in VASP, 5 runs (126 atoms): 572 to 3,829 s each on 16 vCPUs (AMD EPYC, Intel Xeon).", "single points in r²SCAN+rVV10, in VASP, 9 runs (124 atoms): 185 to 366 s each on 16 vCPUs (AMD EPYC, Intel Xeon).", "r²SCAN+rVV10 vibrations of the gas in the held film, in VASP, 9 runs (126 atoms): 996 to 13,459 s each on 16 vCPUs (AMD EPYC, Intel Xeon)."]}